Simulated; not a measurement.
{"formula": "NiO2", "space_group": "P-3m1", "property": "band gap under pressure", "method": {"name": "r²SCAN+U+rVV10 (U = 2.4 eV on Ni), from cells of slightly less and more volume with the shape and atoms relaxed, at 0 K", "program": "dft", "known_error": "In our tests of r²SCAN on nine mostly stiff crystals without moments, the gap's dE/d ln V was on average 1.0 eV from the measured one and its dE/dP 7 meV per GPa, though a soft crystal's error per GPa can be many times that."}, "notes": ["Its molecules, chains or layers are only weakly bound to one another, so the modulus, and any slope per GPa, is rough.", "The remaining notes are on the crystal's structure and ground state.", "In a compound of low-spin Fe, Co or Ni without moments, the gap in r²SCAN+U+rVV10 can be too wide as well as too narrow."], "values": {"gap_slope_with_pressure_meV_per_GPa": -75.4, "gap_slope_with_log_volume_eV": 3.27, "least_direct_gap_slope_with_log_volume_eV": 2.53, "hydrostatic_bulk_modulus_GPa": 43.4}, "structure": {"cell": {"a": 2.77, "c": 4.35}, "sites": [["Ni", "1a", 0, 0, 0], ["O", "2d", "1/3", "2/3", 0.2171]], "relaxed_in": "r²SCAN+U+rVV10 (U = 2.4 eV on Ni)", "starting_structure": "a guess, made by putting other elements into another crystal's structure, and relaxing or resizing it with learned potentials"}, "ground_state": {"method": "r²SCAN+U+rVV10", "program": "dft", "energy_above_hull_meV_per_atom": 156, "band_gap_eV": 1.49, "magnetic_order": "none"}, "notes_on_the_results": {"notes": ["With 2% less and more volume (steps of 0.02 in ln V), and the shape and atoms relaxed, the pressure changes by +0.98 and −0.76 GPa, which is a bulk modulus of 43.4 GPa. Each 1% of volume changes a by 0.04% and c by 0.91%.", "The r²SCAN+U+rVV10 gap changes by −68 meV when squeezed and by +62 meV when stretched, so dE/d ln V is 3.27 eV and dE/dP is −75.4 meV per GPa.", "The least direct gap changes by −52 meV when squeezed and by +49 meV when stretched, so its dE/d ln V is 2.53 eV and its dE/dP is −58.3 meV per GPa.", "The remaining notes are on the crystal's structure and ground state.", "The crystal's relaxation began in space group C2/m with 3 atoms in the primitive cell, and ended within 0.03 Å of the higher symmetry of space group P-3m1."]}, "run_times": {"this_property": ["r²SCAN+U+rVV10 relaxation in a fixed cell, 7 runs (3 atoms, 1,280 k-points): from 5 s (1 step) to 11 s (3 steps) on 16 vCPUs (AMD EPYC), summing to 47 s.", "r²SCAN+U+rVV10 single point with band energies, 3 runs (3 atoms, 1,280 k-points): from 5 s (bands at 200 k-points) to 8 s (bands at 183 k-points) on 4 vCPUs (AMD EPYC), summing to 21 s.", "Together these used 14 vCPU-minutes."]}}